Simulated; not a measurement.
{"formula": "Ca3PtIn3Sn2", "space_group": "P-62m", "property": "optical response and colour of a metal", "method": {"name": "r²SCAN", "program": "dft", "known_error": "In our tests on 21 metals, its reflectance near 633 nm missed the measured one by 4 percentage points in the median, but by 19 to 28 in copper, TiN and AuAl₂, and in an earlier test by 38 in VN."}, "notes": ["The spectrum is that of independent particles, without local fields or spin–orbit coupling. The free electrons' damping isn't calculated, but taken as 0.1 eV. The transitions between bands are smeared by 0.1 eV, and their lifetimes, which would smooth peaks and dips, are left out.", "A reflectance is a flat surface's at normal incidence, and the colour is that of its mirror reflection in daylight. They and ε are means over polarisations. The film is free-standing and has that mean ε, and the sunlight is AM1.5G. The sphere is far smaller than the wavelength, and a value for a range is a mean over photon energy. The dip is the lowest clear local minimum from 390 to 750 nm, and its place is only rough.", "The lowest plasmon is taken as the first energy at which ε₁ rises through zero with an ε₂ under 2, or under 5 if that zero is sharp. The strongest peak of energy loss can lie far higher. Over 8 eV ε₁ often grazes zero, so the plasmon can be many eV wide, and another zero could have counted. Its energy hasn't been tested against measurement."], "structure": {"cell": {"a": 7.605, "c": 4.522}, "sites": [["Ca", "3f", 0.4023, 0, 0], ["Pt", "1a", 0, 0, 0], ["In", "3g", 0.7653, 0, 0.5], ["Sn", "2d", "1/3", "2/3", 0.5]], "relaxed_in": "r²SCAN", "starting_structure": "a calculated one from the Alexandria database"}, "values": {"unscreened_plasma_energy_of_free_electrons_eV": 3.24, "polarisation_of_plasmon_and_onset": "none, as they are those of the mean ε", "lowest_plasmon_eV": 12.22, "interband_onset_eV": null, "reflectance_percent": {"450 nm": 50, "550 nm": 61, "633 nm": 60, "650 nm": 59}, "permittivity_at_633_nm": {"ε1": -0.7, "ε2": 28}, "dip_in_reflectance": {"wavelength_nm": 420, "reflectance_percent": 46}, "interband_ε2": {"0.5 eV": 8.6, "0.75 eV": 16, "1 eV": 21, "1.25 eV": 32, "1.5 eV": 34, "2 eV": 26, "3 eV": 13, "5 eV": 5.9}, "plasmonic_quality_−ε1/ε2_at_633_nm": 0.03, "colour_CIELAB": {"L*": 82, "a*": -4, "b*": 8, "C*": 9}, "sunlight_absorbed_by_an_opaque_piece_percent": 44, "daylight_through_a_10_nm_film_percent": 19, "width_of_hyperbolic_range_eV": 0.0, "absorption_of_a_small_sphere_in_water_um2_per_um3": {"400 to 700 nm": 16, "700 to 1350 nm": 3.8}, "mean_interband_ε2_from_800_to_2500_nm": 24}, "ground_state": {"method": "r²SCAN", "program": "dft", "energy_above_hull_meV_per_atom": 0, "magnetic_order": "none"}, "notes_on_the_results": {"notes": ["The free electrons' plasma energy is 3.24 eV (3.2 across c and 3.3 along c). The mean ε₁ first rises through zero at 0.54 eV, but with an ε₂ of 16 that is too damped to count as a plasmon. The lowest zero that is sharp, or has little loss, is the plasmon at 12.22 eV.", "Up to 8 eV, the mean ε₂ of the transitions between bands has a local peak of 40 at 1.4 eV. It is already over 1 at 0.3 eV, the lowest energy that is looked at, so no onset is given. A clear window, in which it stays under 1 just above the plasmon, is looked for only where the plasmon lies under 5 eV.", "At 633 nm, by axis, ε is 2.6 + 30i across c and −7.4 + 24i along c. Depending on the polarisation, it reflects 58% across c and 63% along c, a contrast of 4 points by the unrounded values.", "Between 0.5 and 5 eV, a small sphere of it in water absorbs with its most prominent peak at 2.71 eV, where its cross-section for each volume is 26 μm² per μm³ and ε is −0.93 + 5.2i for the polarisation that absorbs most. By 5 eV that cross-section has risen further, to 91. The sphere's plasmon needs ε₁ near −3.5 and a small ε₂.", "From 2.77 eV to 4.12 eV, ε₁ is negative for one polarisation and positive for another, and that is the widest of several such stretches. But to count as hyperbolic it has to be larger in size than ε₂ in both, and no such range is 0.05 eV wide. Within that stretch it comes nearest at 3.25 eV, where ε is −6.9 + 13i across c and 5.5 + 9.8i along c."]}, "run_times": {"this_property": ["r²SCAN single point with independent-particle optics (9 atoms, 360 k-points, 141 bands, k·p interpolation between the k-points): 1.9 min on 4 vCPUs (AMD EPYC)."]}}